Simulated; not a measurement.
{"formula": "V4Pd5", "space_group": "I4/mmm", "property": "a calculation that gave no result", "of": {"calculation": "magnetocrystalline anisotropy", "settings": {"functional": "r2SCAN", "self-consistent": false}}, "method": {"name": "magnetocrystalline anisotropy, for the crystal as relaxed in r²SCAN", "program": "dft"}, "notes": ["The remaining notes are on the crystal's structure and ground state.", "r²SCAN can give a metal moments that are too large, or that the real one lacks, and can choose the wrong order.", "r²SCAN's large moments on V made several metals' volumes over 5% too large in our tests."], "caution": "The crystal's structure or ground state is in some doubt; see the notes after the results.", "structure": {"cell": {"a": 8.263, "c": 3.806}, "sites": [["V", "8i", 0.3355, 0, 0], ["Pd", "2a", 0, 0, 0], ["Pd", "8h", 0.3318, 0.3318, 0]], "relaxed_in": "r²SCAN", "starting_structure": "a calculated one from the Alexandria database"}, "ground_state": {"method": "r²SCAN", "program": "dft", "energy_above_hull_meV_per_atom": 42, "magnetic_order": "antiferromagnetic"}, "notes_on_the_results": {"notes": ["The anisotropy is not settled, since the spins' response to spin–orbit coupling comes out unstable. An unstable response may be the method's fault, or the calculated collinear order may be no minimum.", "The remaining notes are on the crystal's structure and ground state.", "A non-collinear magnetic order, of which none was calculated, is likely to be lower.", "In its magnetic order, a distortion shifts atoms by up to 0.02 Å, which is averaged out in the structure that is given."]}, "run_times": {"this_calculation": ["r²SCAN single point with force-theorem magnetic anisotropy, stopped by an error, 3 runs (18 atoms, 144 k-points, spin-polarised): 2.6 to 4.7 min each on 16 vCPUs, summing to 12 min."]}}